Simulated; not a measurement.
{"material": "amorphous Hf₅₇Ta₂₂Al₂₁ oxide", "family": "amorphous high-κ oxides", "design": {"base": "Hf", "second": "Al", "second_percent": 21, "third": "Ta", "third_percent": 22, "fourth": null, "fourth_percent": 0, "nitrogen": 0}, "nominal_atomic_percent": {"Al": 6.99, "Hf": 18.97, "O": 66.72, "Ta": 7.32}, "method": "One cell of this glass, which learned potentials quenched from the melt and DFT then relaxed. One cell's values scatter about the glass's. Springs kept the hot anions from pairing. So fast a quench leaves more disorder than a real glass has, and the composition may really crystallise or unmix. VASP then calculated the cells in r²SCAN+rVV10 at one k-point, without spin. A cell counts as relaxed if no force is over 0.15 eV/Å. A learned potential proposes how the ions follow a strain or a field, and directions in which it slides are pinned. That can leave one cell's modulus a fifth too high. The moduli are Voigt's averages, an upper bound. Neighbours are counted within 1.32 times the cation's usual distance to its three nearest anions, and their means are over the cations. The mean bond length averages each kind of bond's median. The formation energy is from the elements' crystals and molecules, whose runs had their own cutoff and k-meshes, with no correction. The electrons' responses are plain r²SCAN's. The spectrum is of independent electrons on a finer mesh, with the empty bands raised by HSE06's shift. Tauc's line is fitted where α is 30,000 to 200,000 per cm, and no gap is given where it ends well below the cells' lowest transitions. The index is at 633 nm, from ε∞ in a finite field, with that spectrum's dispersion.", "check_against_measurements": {"summary": "Against measurements on dense films and bulk glasses of oxides and oxynitrides, this method's mean error, and its root-mean-square error in a change, were: density 1% low and 5% (45 cases); Young's modulus 18% low and 21% (29 cases); index 1% high and 3% (34 cases); dielectric constant κ 3% low and 37% (76 cases); Tauc gap 13% low and 23% (31 cases, and 1 with no value). Over amorphous materials of all sorts, they were 1% high and 2% for 50 bond lengths, and 1% high and 13% for 53 coordination numbers. No formation energy or thermal conductivity was compared.", "properties": {"density": {"bar": "met", "least_change_taken_as_resolved": "12%"}, "Young's modulus": {"bar": "missed, with an error in a change of 21% (23% among films), against a bar of 11% and 64% for predicting no change", "least_change_taken_as_resolved": "26%"}, "refractive index": {"bar": "missed, with an error in a change of 4.1% among films, against a bar of 3.5% and 19% for predicting no change", "least_change_taken_as_resolved": "7%"}, "dielectric constant κ": {"bar": "missed, with an error in a change of 37% (45% among films), against a bar of 15% and 90% for predicting no change", "least_change_taken_as_resolved": "57%"}, "Tauc gap": {"bar": "missed, with an error in a change of 23%, against a bar of 9% and 39% for predicting no change", "least_change_taken_as_resolved": "26%"}, "mean bond length": {"bar": "missed, with an error in a change of 2.7% among films, against a bar of 2% and 22% for predicting no change", "least_change_taken_as_resolved": "4%"}, "mean coordination number": {"bar": "missed, with an error in a change of 13% (15% among films), against a bar of 10% and 69% for predicting no change", "least_change_taken_as_resolved": "17%"}}}, "atoms_in_the_cell": {"Al": 6, "Hf": 18, "O": 65, "Ta": 8}, "density_g_per_cm3": 8.428, "youngs_modulus_gpa": 148.284, "mean_coordination": 6.062, "mean_bond_length_angstrom": 2.05, "formation_energy_ev_per_atom": -3.459, "static_dielectric_constant": 16.861, "refractive_index": 2.07, "tauc_gap_ev": 4.794, "bulk_modulus_gpa": 133.916, "shear_modulus_gpa": 56.363, "electronic_dielectric_constant": 4.153, "hse06_gap_between_levels_at_gamma_ev": 4.444, "failures": [], "structure_from_the_learned_potential": {"cubic_cell_side_angstrom": 10.503, "positions_angstrom": {"Al": [[9.106, 0.078, 8.288], [3.017, 2.303, 0.277], [6.043, 8.76, 5.732], [7.454, 6.564, 6.086], [2.743, 0.126, 5.748], [9.356, 2.92, 9.505]], "Hf": [[10.379, 2.952, 2.098], [5.635, 4.997, 1.573], [1.172, 8.753, 3.315], [0.676, 0.293, 0.204], [10.372, 2.151, 5.26], [4.622, 10.252, 1.124], [2.256, 4.94, 3.669], [2.192, 2.305, 7.674], [3.049, 9.778, 8.857], [7.687, 8.647, 0.455], [8.672, 7.097, 3.231], [4.899, 4.649, 6.776], [10.258, 7.856, 8.522], [7.667, 4.175, 4.016], [7.838, 5.537, 9.193], [7.907, 0.65, 2.511], [10.01, 5.052, 6.51], [5.083, 7.252, 8.724]], "O": [[0.662, 3.392, 6.828], [9.168, 9.352, 9.748], [3.741, 5.918, 5.738], [3.374, 8.066, 7.54], [3.678, 3.592, 3.961], [8.656, 6.995, 1.187], [0.93, 6.791, 7.317], [2.057, 9.033, 5.402], [7.001, 7.447, 9.539], [3.749, 0.838, 4.538], [4.59, 6.318, 0.054], [10.418, 0.156, 4.283], [7.632, 8.188, 5.101], [3.78, 1.584, 1.866], [10.065, 8.166, 4.531], [5.566, 8.412, 1.709], [5.894, 0.634, 2.713], [6.862, 5.998, 3.024], [6.256, 2.445, 4.949], [6.83, 0.071, 0.461], [2.163, 1.17, 9.359], [8.925, 0.985, 6.537], [4.829, 9.102, 9.598], [3.972, 3.902, 0.695], [8.907, 3.551, 5.617], [1.111, 9.204, 9.051], [1.58, 6.332, 0.029], [8.237, 9.144, 2.453], [6.512, 5.064, 5.597], [5.815, 10.378, 6.247], [2.432, 7.134, 3.919], [0.554, 9.557, 1.703], [3.211, 9.19, 2.63], [0.909, 3.13, 3.893], [2.302, 3.574, 9.42], [7.107, 4.891, 0.348], [6.254, 2.399, 7.709], [6.155, 3.411, 2.678], [6.096, 5.318, 8.26], [9.524, 9.221, 7.144], [2.799, 10.025, 0.376], [8.71, 6.539, 7.381], [1.351, 1.122, 6.176], [7.694, 2.529, 10.057], [10.039, 1.353, 9.071], [7.337, 0.167, 8.29], [4.665, 1.412, 10.068], [9.262, 4.854, 2.576], [3.428, 0.455, 7.317], [9.479, 1.217, 1.264], [8.763, 5.881, 4.93], [1.149, 5.569, 5.284], [6.102, 7.508, 6.936], [9.051, 4.14, 8.28], [4.885, 8.209, 4.623], [4.005, 5.874, 2.614], [10.005, 3.948, 0.285], [1.322, 4.669, 1.915], [8.789, 2.355, 3.418], [3.747, 3.12, 6.883], [9.76, 6.357, 9.713], [3.625, 5.637, 8.319], [0.238, 7.046, 2.491], [1.396, 1.991, 1.098], [7.73, 0.199, 4.571]], "Ta": [[6.444, 1.397, 9.419], [9.161, 9.652, 5.281], [4.312, 7.722, 2.979], [10.378, 5.82, 1.026], [2.368, 7.16, 6.039], [6.935, 1.318, 6.271], [4.66, 2.056, 3.486], [3.033, 5.227, 10.069]]}}, "structure_relaxed_by_dft": {"cubic_cell_side_angstrom": 10.492, "positions_angstrom": {"Al": [[9.093, 0.072, 8.275], [3.016, 2.297, 0.276], [6.024, 8.753, 5.738], [7.446, 6.563, 6.075], [2.735, 0.123, 5.747], [9.348, 2.912, 9.497]], "Hf": [[10.374, 2.952, 2.093], [5.633, 4.975, 1.574], [1.183, 8.731, 3.304], [0.676, 0.284, 0.207], [10.363, 2.157, 5.251], [4.612, 10.237, 1.132], [2.25, 4.933, 3.664], [2.176, 2.299, 7.668], [3.05, 9.775, 8.864], [7.646, 8.628, 0.472], [8.676, 7.099, 3.227], [4.904, 4.628, 6.764], [10.249, 7.853, 8.527], [7.675, 4.175, 4.005], [7.825, 5.523, 9.176], [7.904, 0.652, 2.505], [10.004, 5.057, 6.504], [5.075, 7.246, 8.724]], "O": [[0.657, 3.39, 6.813], [9.13, 9.335, 9.724], [3.74, 5.894, 5.728], [3.381, 8.065, 7.546], [3.685, 3.591, 3.943], [8.661, 6.998, 1.184], [0.935, 6.795, 7.318], [2.056, 9.02, 5.394], [6.996, 7.433, 9.528], [3.738, 0.83, 4.537], [4.586, 6.31, 0.061], [10.404, 0.165, 4.264], [7.622, 8.195, 5.107], [3.778, 1.579, 1.863], [10.061, 8.159, 4.52], [5.603, 8.396, 1.7], [5.888, 0.612, 2.719], [6.84, 6.009, 3.009], [6.221, 2.453, 4.958], [6.834, 0.08, 0.462], [2.155, 1.164, 9.356], [8.915, 0.994, 6.53], [4.833, 9.102, 9.616], [3.984, 3.888, 0.681], [8.896, 3.56, 5.61], [1.108, 9.203, 9.059], [1.564, 6.348, 0.019], [8.228, 9.136, 2.472], [6.514, 5.069, 5.581], [5.798, 10.373, 6.238], [2.441, 7.117, 3.916], [0.54, 9.522, 1.694], [3.228, 9.157, 2.62], [0.914, 3.146, 3.884], [2.295, 3.566, 9.409], [7.113, 4.891, 0.359], [6.233, 2.417, 7.704], [6.169, 3.384, 2.667], [6.08, 5.307, 8.258], [9.55, 9.223, 7.131], [2.784, 10.024, 0.39], [8.694, 6.54, 7.373], [1.338, 1.111, 6.169], [7.687, 2.53, 10.046], [10.031, 1.348, 9.052], [7.324, 0.183, 8.263], [4.637, 1.403, 10.05], [9.247, 4.838, 2.581], [3.415, 0.46, 7.313], [9.47, 1.217, 1.253], [8.756, 5.891, 4.92], [1.144, 5.575, 5.277], [6.095, 7.494, 6.935], [9.046, 4.129, 8.269], [4.863, 8.2, 4.639], [3.992, 5.854, 2.606], [9.991, 3.945, 0.284], [1.333, 4.67, 1.893], [8.793, 2.349, 3.423], [3.721, 3.121, 6.864], [9.74, 6.34, 9.694], [3.62, 5.629, 8.31], [0.246, 7.027, 2.502], [1.397, 1.994, 1.102], [7.726, 0.228, 4.569]], "Ta": [[6.427, 1.403, 9.41], [9.154, 9.644, 5.271], [4.34, 7.694, 2.975], [10.365, 5.817, 1.01], [2.372, 7.148, 6.032], [6.93, 1.319, 6.27], [4.666, 2.047, 3.491], [3.022, 5.219, 10.063]]}}, "run_times": ["melt and quench on the learned potential PET-MAD-S 1.6 (with VASP's single points, to correct its pressure), 6 runs (97 to 99 atoms): 4,404 to 5,990 s each on 4 vCPUs (AMD EPYC).", "r²SCAN+rVV10 relaxation in VASP, 6 runs (97 to 99 atoms): 228 to 1,063 s each on 16 vCPUs (AMD EPYC).", "r²SCAN response to a field in VASP, 4 runs (97 to 99 atoms): 834 to 2,518 s each on 16 vCPUs (AMD EPYC, Intel Xeon).", "r²SCAN+rVV10 force constants in VASP, 4 runs (97 to 99 atoms): 520 to 984 s each on 16 vCPUs (AMD EPYC).", "r²SCAN+rVV10 elastic constants in VASP, 6 runs (97 to 99 atoms): 646 to 1,718 s each on 16 vCPUs (AMD EPYC, Intel Xeon).", "HSE06 levels in VASP, 4 runs (97 to 99 atoms): 175 to 218 s each on 16 vCPUs (AMD EPYC, Intel Xeon).", "r²SCAN optical spectrum in VASP, 4 runs (97 to 99 atoms): 442 to 819 s each on 16 vCPUs (AMD EPYC, Intel Xeon)."]}